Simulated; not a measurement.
{"formula": "Ba2TiVS6", "space_group": "P-3m1", "property": "dielectric response", "method": {"name": "r²SCAN+U (U = 1.4 eV on Ti and 1 eV on V) finite displacements for the vibrations and the Born charges, by forces and Berry phases, and PBEsol+U (U = 2.4 eV on V) perturbation theory for the electronic permittivity, at 0 K, in its magnetic order and averaged over that order's domains", "program": "dft", "known_error": "In our tests on magnetic insulators, nearly all with a U, PBEsol's electronic permittivity on its own structures was typically 17% above the measured one (17 crystals, whose mean errors ran from 5 to 40%), and in CrN, where it stood in as it does here, both permittivities were about 35% above those of one measured film."}, "notes": ["The remaining notes are on the crystal's structure and ground state.", "r²SCAN can choose the wrong magnetic order, or give one to a crystal that really has none."], "caution": "Some of these results are doubtful; see the notes after them.", "structure": {"cell": {"a": 6.783, "c": 5.685}, "sites": [["Ba", "2d", "1/3", "2/3", 0.2565], ["Ti", "1a", 0, 0, 0], ["V", "1b", 0, 0, 0.5], ["S", "6i", 0.1647, 0.8353, 0.7437]], "relaxed_in": "r²SCAN", "starting_structure": "a calculated one from the Materials Project"}, "values": {"static_permittivity": null, "electronic_permittivity": null, "ionic_permittivity": null, "refractive_index": null, "principal_refractive_indices": null, "birefringence": null, "reflectance_below_the_gap": null, "electronic_polarisability_Å3_per_formula_unit": null, "static_permittivity_tensor": null, "electronic_permittivity_tensor": null, "born_charges_e": null, "infrared_active_frequencies_cm-1": null, "permittivity_that_each_adds": null, "other_optical_frequencies_cm-1": null, "highest_polar_longitudinal_frequency_cm-1": null}, "ground_state": {"method": "r²SCAN", "program": "dft", "energy_above_hull_meV_per_atom": 28, "magnetic_order": "antiferromagnetic", "kind_of_order_is_decided_in_this_method": false}, "notes_on_the_results": {"notes": ["In r²SCAN the gap is under 0.3 eV, so the crystal was relaxed again in r²SCAN+U, with a U of 1.4 eV on Ti and 1 eV on V. These results are for that crystal, and the structure that is given is the one from which it began. The new cell is 1.2% larger, and its gap on the k-mesh is 0.37 eV.", "The numbers that follow are only as calculated, and are too unsure to count as results. In PBEsol+U the least direct gap is only 0.24 eV, under our limit of 0.3 eV, below which the response to a field may not be converged.", "Perturbation theory here doesn't take r²SCAN with spin, so the electronic permittivity is PBEsol+U's, on the same structure. HSE06 gave no electronic permittivity. The response to a field didn't converge with the k-points of our usual mesh, and no finer one was run. So PBEsol stood in for HSE06, with a U of 2.4 eV on V. In our tests PBEsol+U's value was 8 to 34% above HSE06's in seven magnets, and 81% in one with a narrow gap, so it doesn't compare well with another crystal's in HSE06.", "Electronic permittivity ε∞, with the ions held: 11.10 in the plane of a and b and 17.30 along c, with a mean of 13.17. Well below the gap and above the vibrations, the mean gives a refractive index of 3.629, and the birefringence is 0.828, with the higher index for a field along c.", "Born charges in e, as means over directions: Ba +3.23 (principal values +2.86, +3.41 and +3.41), Ti +5.62 (principal values +2.78, +2.78 and +11.31), V +4.92 (principal values +4.27, +4.27 and +6.23), S −2.83 (principal values −3.88, −3.05 and −1.57).", "The static permittivity is too unsure to count as a result. A vibration at Γ is imaginary, at 124i cm⁻¹, so in r²SCAN+U the crystal would distort, unless zero-point motion or heat holds it. The ions' response holds only at a minimum. Moving the atoms along the vibration at 124i cm⁻¹ would lower the space group to Cm or C2, or further, depending on how its components are combined. From the electrons and the real vibrations alone, the static permittivity would be 28.1 in the plane of a and b and 157 along c, with a mean of 71.2. That leaves out a polar vibration that came out imaginary or at zero, so a real crystal's value may be far higher for a field along that vibration's dipole.", "Optical vibrations at Γ, without the longitudinal shift, run from 124i to 376 cm⁻¹, and number 27. The lowest optical vibration's kinetic energy is 55% V and 43% Ti, and the highest one's 48% S, 27% Ti and 25% V. With the field that a long polar wave brings, the highest frequency in any direction is 382 cm⁻¹, and that vibration's kinetic energy is 43% S, 40% Ti and 16% V.", "A comparison in PBEsol, with a U of 2.4 eV on V, on the crystal relaxed again, gave no result. In PBEsol+U the least direct gap is only 0.18 eV, under our limit of 0.3 eV, below which the response to a field may not be converged. That relaxation, and any run in PBEsol with phonons or Berry phases, count in this record's times, but not in its values.", "The remaining notes are on the crystal's structure and ground state.", "The magnetic order is undecided, since the states that were compared may fill their orbitals differently.", "Calculated moments can open a gap as narrow as this crystal's in one that is really a metal, as r²SCAN's do in TaSe₂, though a real gap may also be wider."]}, "run_times": {"this_property": ["r²SCAN+U single point, 12 runs (20 atoms, spin-polarised): from 19 s (18 k-points, light settings) to 55 s (24 k-points) on 4 vCPUs (AMD EPYC), summing to 6.9 min.", "r²SCAN+U single point, 2 runs (20 atoms, spin-polarised): 32 s (96 k-points) and 39 s (144 k-points) on 16 vCPUs (AMD EPYC).", "r²SCAN+U search for the lowest filling of the orbitals, 2 runs (20 atoms, 12 k-points, spin-polarised, light settings): 25 s to 2.5 min each on 4 vCPUs (AMD EPYC).", "r²SCAN+U relaxation (20 atoms, 45 k-points, spin-polarised, 5 steps): 27 s on 16 vCPUs (AMD EPYC).", "r²SCAN+U single point with band energies, 2 runs (20 atoms, 96 k-points, spin-polarised): 30 s (bands at 6 k-points) and 46 s (bands at 78 k-points) on 16 vCPUs (AMD EPYC).", "r²SCAN+U finite-difference Γ-point phonons with their ground state (20 atoms, 96 k-points, spin-polarised): 26 min on 16 vCPUs (AMD EPYC).", "r²SCAN+U single point with Berry-phase polarisation, 19 runs (20 atoms, 6×6×6 k-mesh, spin-polarised): 67 s to 2.3 min each on 16 vCPUs (AMD EPYC), summing to 36 min.", "HSE06 single point (20 atoms, 24 k-points, spin-polarised): 13 min on 16 vCPUs (AMD EPYC).", "HSE06 DFPT permittivity and Born charges with their ground state (20 atoms, 24 k-points, spin-polarised): 86 min on 32 vCPUs (AMD EPYC).", "PBEsol+U single point, 18 runs (20 atoms, spin-polarised): from 12 s (18 k-points, light settings) to 34 s (24 k-points) on 4 vCPUs (AMD EPYC), summing to 6.1 min.", "PBEsol+U single point, 3 runs (20 atoms, spin-polarised): from 20 s (96 k-points) to 26 s (144 k-points) on 16 vCPUs (AMD EPYC), summing to 68 s.", "PBEsol+U search for the lowest filling of the orbitals, 3 runs (20 atoms, 12 k-points, spin-polarised, light settings): 12 to 85 s each on 4 vCPUs (AMD EPYC), summing to 1.9 min.", "PBEsol+U single point with band energies, 4 runs (20 atoms, 96 k-points, spin-polarised): from 22 s (bands at 6 k-points) to 51 s (bands at 5 k-points) on 16 vCPUs (AMD EPYC), summing to 2.6 min.", "PBEsol+U DFPT permittivity and Born charges with their ground state (20 atoms, 96 k-points, further k-points of its own for the field's response, spin-polarised): 7.4 min on 16 vCPUs (AMD EPYC).", "PBEsol+U relaxation (20 atoms, 45 k-points, spin-polarised, 5 steps): 22 s on 16 vCPUs (AMD EPYC).", "Together these used 71 vCPU-hours."]}}